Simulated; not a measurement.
{"formula": "LaSn4", "space_group": "Imma", "property": "Bader charges", "method": {"name": "r²SCAN, with Bader's analysis of the density", "program": "our DFT code", "known_error": "In our tests on over 100 crystals, our DFT code's and VASP's mean charges of an element differed by 0.01 e in the median, and by about 0.3 e at most, in perchlorates, where our DFT code's match a calculation with all the electrons."}, "notes": ["Sites are numbered by element in the order of the structure's list, and are given only where an element's atoms differ by 0.05 e or more.", "A Bader charge is not an oxidation state: in a salt it's usually smaller, and in an alloy it also counts how the atoms share the space.", "Our own script averages the atoms' charges, and gives any maximum of the density on a bond between two like atoms of a non-metal or metalloid to those atoms.", "Electrons between the atoms, as in an electride, count as an atom's unless the density has a maximum there.", "The values leave out spin–orbit coupling.", "The remaining notes are on the crystal's structure and ground state.", "r²SCAN puts grey tin, the reference for Sn, about 0.1 eV per atom too far below white tin, the metal (against the real difference in Mehl et al., arXiv:2010.07168). So a metal's formation energy can be about 0.1 eV too high for each Sn atom, as our fit to measured intermetallics also finds, with a wide scatter. That changes its energy above the hull only where elemental Sn is a competing phase."], "structure": {"cell": {"a": 4.684, "b": 6.706, "c": 17.889}, "sites": [["La", "4e", 0, 0.25, 0.4006], ["Sn", "4a", 0, 0, 0], ["Sn", "4e", 0, 0.25, 0.5944], ["Sn", "8h", 0, 0.0281, 0.8065]], "relaxed_in": "r²SCAN", "starting_structure": "a calculated one from the Alexandria database"}, "values": {"mean_charges_e": {"La": 1.36, "Sn": -0.34}, "charges_of_unlike_sites_e": {"Sn1": -0.44, "Sn2": -0.34, "Sn3": -0.29}, "mean_basin_volumes_Å3": {"La": 23.9, "Sn": 29.1}}, "ground_state": {"method": "r²SCAN", "program": "our DFT code", "energy_above_hull_meV_per_atom": 61, "magnetic_order": "none"}, "run_times": {"this_property": ["Our DFT code, r²SCAN single point with Bader charges (10 atoms, 432 k-points): 15 s on 16 vCPUs (AMD EPYC)."]}}